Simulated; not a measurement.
{"molecule": "SiH2(NEt2)", "what": "The cross section and rate for the ionisation of (diethylamido)dihydridosilicon by electrons, with its polarisability, in the gas", "formula": "C4H12NSi", "ligands": {"NEt2": "diethylamido"}, "about": "Each species is calculated as one molecule in vacuum, in its lowest form found. Molecules are chosen to fill series, and some have never been made.", "series": ["The ions of MH2(NEt2), in the gas", "The ions of Si(NEt2)X2, in the gas", "The ions of SiH2X, in the gas", "The ions of SiHₙ(NEt2), in the gas", "The ions of SiH₃₋ₙ(NEt2)ₙ, in the gas", "The ions of SiH2(NEt2)ₙ, in the gas"], "method": {"structure": "The lowest form found of the neutral, a doublet, from starts that the learned potential OrbMol-v2 proposed. It was relaxed in ωB97X-D3(BJ), in PySCF.", "cross_section": "The binary-encounter-Bethe (BEB) model of Kim and Rudd (Phys. Rev. A 50, 3954), a formula with no fitted constant, on the binding and kinetic energies of Hartree–Fock orbitals from PySCF 2.15.1. Those are in def2-TZVP. The level with the largest share (97%) of the orbital that ωB97X-D3(BJ)'s ion lacks is moved to ωB97M-V's vertical ionisation energy, as is any that lies above that, and the others keep Hartree–Fock's energies, which are often too deep. The rates depend strongly on those levels, so they're rougher than the peak. It's the total over all the ions that a collision gives, but leaves out excitation followed by autoionisation. Orbitals of like energies are listed together. Atoms beyond Ne have that basis uncontracted, and SBKJC core potentials, after Huo and Kim (Chem. Phys. Lett. 319, 576). Ionisation from those cores is left out.", "on_G₀W₀'s_levels": "The same sum, on ωB97X-D3(BJ)'s orbitals in that basis, with their binding energies from PySCF's G₀W₀ (density-fitted, by analytic continuation), and with no level moved. Each estimates a band of the photoelectron spectrum, without spin–orbit coupling, though beyond about 20 eV a real band often breaks up into satellites. Levels that DFT puts deeper than 40 eV only keep DFT's energies, and are marked so. A level's make-up is Löwdin's, in the free atoms' orbitals. Each spin has levels of its own, which only roughly stand for the ion's multiplets.", "dipole_and_polarisability": "ωB97M-V without its VV10 term, in PySCF, with all electrons in x2c-TZVPPall and diffuse functions. The polarisability is the electronic part alone, from the dipole in small static fields."}, "checks_against_measurements": ["On 13 measured peak cross sections of main-group molecules (etchants, CO2 and halides of Si, Ga, Ge and Sn), BEB on Hartree–Fock's levels is off by a mean of 1.54 Å² (20.6%), and it misses the limits that were set beforehand (20% in values, 50% in their differences, and 85% of those with the right sign). Its mean signed error is -9.8%, and its largest is 3.71 Å². Its differences between related molecules are 38% off, and 10 of the 11 that are clearly not zero have the right sign. On those 13, BEB on G₀W₀'s levels is off by 22.7%, and misses the limits too. On 7 more (alcohols, oxides of nitrogen and C2H2), which are too few to judge, the two are off by 12.5% and 20.6%, or 16.1% and 19.5% with a rough value for SiMe4.", "The rates, and the cross sections away from the peak, aren't checked.", "On 240 measured photoelectron bands up to 20 eV, of 50 small closed-shell molecules with no metal (matched in order), G₀W₀ is off by a mean of 0.24 eV (1.6%) and at most 1.0 eV, which passes the limit of 3% that was set beforehand. On 58 measured first bands of closed shells, many with heavy atoms, G₀W₀ is off by a mean of 0.15 eV (1.3%) and at most 0.5 eV, which passes the limit of 3% that was set beforehand. Radicals' aren't checked.", "On 16 measured polarisabilities (of hydrides, halides, three metallocenes and OsO4), ωB97M-V is off by a mean of 0.31 Å³ (3.6%), which passes the limit of 6% that was set beforehand, as do its trends. It had no case like this one, so this counts as unchecked."], "vertical_ionisation_energy_eV": {"ωB97M-V": 6.84, "PBE0-D3(BJ)": 6.92, "r²SCAN-D4": 6.88, "B2GP-PLYP-D3(BJ)": 6.79, "CCSD(T)": 6.78}, "Hartree–Fock_orbitals_[binding_eV,kinetic_eV,electrons]": [[8.0, 24.6, 1, "moved to the ionisation energy"], [9.6, 38.8, 1], [11.0, 33.6, 1], [12.4, 17.2, 1], [12.6, 33.5, 2], [12.8, 18.2, 1], [13.3, 32.5, 2], [13.7, 32.1, 2], [14.2, 28.1, 3], [14.4, 28.5, 1], [15.4, 26.4, 2], [15.7, 27.5, 1], [15.7, 31.7, 3], [16.7, 20.8, 1], [17.0, 20.2, 1], [17.6, 27.6, 2], [19.1, 24.2, 1], [19.5, 23.0, 1], [21.5, 34.5, 2], [23.6, 34.9, 2], [26.5, 37.6, 2], [27.9, 36.5, 2], [32.8, 45.1, 2], [305.8, 435.9, 8], [422.9, 601.8, 2]], "BEB_cross_section_Å²": {"8 eV": 0.227, "10 eV": 0.628, "12 eV": 1.12, "15 eV": 2.5, "20 eV": 6.11, "30 eV": 11.6, "50 eV": 15.9, "70 eV": 16.8, "100 eV": 16.2, "200 eV": 12.7, "500 eV": 7.34, "1000 eV": 4.42}, "its_peak": {"eV": 72, "Å²": 16.8}, "BEB_rate_coefficient_for_Maxwellian_electrons_m³_per_s": {"kT = 2 eV": {"value": 7.9e-16, "with_the_methods'_highest_and_lowest_ionisation_energies": [7.6e-16, 8.2e-16]}, "kT = 3 eV": {"value": 4.4e-15, "with_the_methods'_highest_and_lowest_ionisation_energies": [4.3e-15, 4.5e-15]}, "kT = 5 eV": {"value": 2.4e-14, "with_the_methods'_highest_and_lowest_ionisation_energies": [2.4e-14, 2.4e-14]}, "kT = 10 eV": {"value": 1.2e-13, "with_the_methods'_highest_and_lowest_ionisation_energies": [1.2e-13, 1.2e-13]}}, "on_G₀W₀'s_levels": {"G₀W₀_levels_[binding_eV,kinetic_eV,electrons,make-up]": [[7.2, 25.2, 1, "48% Si 3p, 25% N 2p"], [9.0, 38.0, 1, "59% N 2p"], [9.9, 34.3, 1, "45% N 2p, 25% Si 3p"], [11.9, 17.9, 1, "58% H 1s, 31% Si 3p"], [11.9, 34.1, 2, "38% C 2p, 36% H 1s"], [12.2, 19.0, 1, "58% H 1s, 28% Si 3p"], [12.6, 32.6, 2, "46% C 2p, 39% H 1s"], [12.9, 32.9, 2, "55% C 2p, 28% H 1s"], [13.4, 28.8, 3, "52% C 2p, 39% H 1s"], [13.6, 29.3, 1, "57% C 2p, 35% H 1s"], [14.5, 27.6, 2, "50% C 2p, 30% H 1s"], [14.6, 34.2, 1, "56% C 2p, 23% N 2p"], [14.7, 30.1, 3, "62% C 2p, 24% H 1s"], [15.8, 20.7, 2, "44% C 2p, 34% H 1s"], [16.3, 28.3, 2, "55% C 2p, 20% H 1s"], [17.7, 24.9, 2, "34% C 2p, 27% H 1s"], [19.4, 34.1, 2, "29% H 1s, 24% C 2s"], [21.2, 35.9, 2, "36% C 2s, 31% H 1s"], [23.3, 38.5, 2, "42% C 2s, 26% H 1s"], [24.5, 37.6, 2, "58% C 2s, 25% H 1s"], [27.9, 45.7, 2, "42% N 2s, 28% C 2s"], [279.9, 435.5, 8, "99% C 1s", "DFT's"], [392.0, 601.4, 2, "100% N 1s", "DFT's"]], "BEB_cross_section_Å²": {"8 eV": 0.135, "10 eV": 0.558, "12 eV": 1.15, "15 eV": 3.03, "20 eV": 7.25, "30 eV": 13.3, "50 eV": 17.8, "70 eV": 18.6, "100 eV": 17.8, "200 eV": 13.8, "500 eV": 7.95, "1000 eV": 4.78}, "its_peak": {"eV": 70, "Å²": 18.6}, "BEB_rate_coefficient_for_Maxwellian_electrons_m³_per_s": {"kT = 2 eV": 7.7e-16, "kT = 3 eV": 4.8e-15, "kT = 5 eV": 2.8e-14, "kT = 10 eV": 1.4e-13}, "agreement": "Its first level, at 7.20 eV, is 5% above ωB97M-V's vertical ionisation energy. Its peak is 11% above that on Hartree–Fock's levels, and its rate at kT = 3 eV is 9% above theirs."}, "in_ωB97M-V": {"dipole_moment_D": 1.79, "mean_polarisability_Å³": 14.2}, "atoms_in_ωB97X-D3(BJ)_Å": "Si 0.000 0.000 0.000; H 0.039 0.144 -1.489; H 0.446 1.268 0.658; C -2.722 -2.514 0.198; C -2.503 -1.111 -0.365; N -1.641 -0.261 0.449; C -2.100 0.054 1.798; C -3.380 0.887 1.819; H -1.757 -3.024 0.353; H -3.255 -2.492 1.161; H -3.324 -3.118 -0.499; H -2.046 -1.184 -1.365; H -3.477 -0.611 -0.514; H -2.244 -0.868 2.390; H -1.296 0.616 2.301; H -4.236 0.334 1.402; H -3.250 1.810 1.233; H -3.638 1.163 2.853", "run_times": ["ωB97X-D3(BJ) relaxations of a neutral species, with its vibrations, and its single points in four functionals and with spin–orbit coupling, and its ions at that structure, its Hartree–Fock orbitals and its dipole in small fields, in PySCF (18 atoms): 867 s on 8 vCPUs (AMD EPYC).", "ωB97X-D3(BJ) single points of a neutral and its cation, with the neutral's Hartree–Fock orbitals and G0W0 levels, in PySCF (18 atoms): 102 s on 4 vCPUs (AMD EPYC)."]}